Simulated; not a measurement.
{"formula": "Sr2CuNSe", "space_group": "P4/mmm", "property": "band gap", "method": {"name": "HSE06, without phonons or spin–orbit coupling, but for the values that name the coupling", "program": "dft", "known_error": "In our tests on 80 compounds of Cu or Ag, HSE06 missed the measured gap by 0.35 eV on average, and was usually too narrow."}, "structure": {"cell": {"a": 5.295, "c": 3.774}, "sites": [["Sr", "2e", 0, 0.5, 0.5], ["Cu", "1a", 0, 0, 0], ["N", "1b", 0, 0, 0.5], ["Se", "1c", 0.5, 0.5, 0]], "relaxed_in": "r²SCAN", "starting_structure": "a calculated one from the Alexandria database"}, "values": {"band_gap_eV": 0.98, "gap_type": "indirect", "valence_top_at": "Z", "conduction_bottom_at": "Γ", "least_direct_gap_eV": 1.65, "least_direct_gap_at": "R", "band_gap_with_spin_orbit_eV": 0.97}, "ground_state": {"method": "r²SCAN", "program": "dft", "energy_above_hull_meV_per_atom": 98, "band_gap_eV": 0.13, "magnetic_order": "none"}, "notes_on_the_results": {"notes": ["The gap with spin–orbit coupling is HSE06's, less the 0.01 eV that the coupling takes from the gap in r²SCAN on this structure."]}, "run_times": {"this_property": ["HSE06 single point with band energies (5 atoms, 175 k-points, bands at 2 k-points): 19 s on 16 vCPUs (Intel Xeon).", "HSE06 single point (5 atoms, 175 k-points): 6 s on 16 vCPUs (AMD EPYC).", "r²SCAN+SOC single point with band energies (5 atoms, 175 k-points, with a search for the band edges over many further k-points): 15 s on 16 vCPUs (Intel Xeon).", "Together these used 11 vCPU-minutes.", "Of these, the runs added for a study of the band edges with spin–orbit coupling (methods run: r²SCAN+SOC) used 4.0 vCPU-minutes.", "A calculation may also rest on runs that weren't added for it."]}}